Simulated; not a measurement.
{"formula": "Mn2Sb", "space_group": "P4/nmm", "property": "relaxed structure and ground state", "method": {"name": "PBE+D3", "program": "dft", "in_general": "The crystal is relaxed with density functional theory in a plane-wave PAW code, using PBE+D3, with spin. That is PBE, a GGA functional, with the D3(BJ) correction for dispersion forces. DFT starts from a learned potential's guess (PET-MAD or PET-OMat) where that lies near the starting structure, and from the starting structure too where the guess goes far. A few collinear magnetic orders are tried wherever a moment survives, and the relaxation keeps the starting symmetry unless such an order lowers it. All this is at 0 K, for perfectly ordered crystals, without zero-point energy, spin–orbit coupling or a Hubbard U."}, "values": {"volume_Å3_per_atom": 15.71, "density_g_per_cm3": 8.16, "formation_energy_eV_per_atom": -0.001, "band_gap_eV": 0.0, "magnetic_order": "ferrimagnetic", "net_spin_moment_μB_per_formula_unit": 1.38, "largest_atomic_spin_moment_μB": 3.15}, "structure": {"origin_choice": 2, "cell": {"a": 3.864, "c": 6.315}, "sites": [["Mn", "2a", 0.75, 0.25, 0], ["Mn", "2c", 0.25, 0.25, 0.2748], ["Sb", "2c", 0.25, 0.25, 0.7019]], "relaxed_in": "PBE+D3", "starting_structure": "a measured one from the Crystallography Open Database", "before_relaxation": {"space_group": "P4/nmm", "origin_choice": 2, "cell": {"a": 4.078, "c": 6.557}, "sites": [["Mn", "2a", 0.75, 0.25, 0], ["Mn", "2c", 0.25, 0.25, 0.2897], ["Sb", "2c", 0.25, 0.25, 0.7207]]}}, "measured": ["Measured at an unlisted temperature: a = 4.078 Å and c = 6.557 Å (Zeitschrift für Kristallographie 171, 23, 1985; COD 9008320). The relaxed volume is 13.5% smaller. In the measured cell, the relaxed fractional coordinates put every atom within 0.13 Å of its measured place."], "notes_on_the_results": {"notes": ["Relaxed Mn₂Sb: space group P4/nmm, 6 atoms in the primitive cell, 15.71 Å³ per atom, 8.16 g/cm³", "Neighbours: Mn1 has 8 Mn (4 at 2.60 and 4 at 2.73 Å) and 4 Sb at 2.70 Å [cuboctahedron]. Mn2 has 4 Mn at 2.60 Å and 5 Sb (1 at 2.70 and 4 at 2.74 Å). Sb has 9 Mn (5 at 2.70 and 4 at 2.74 Å). The shortest Sb–Sb distance is 3.74 Å.", "Formation energy: −0.001 eV per atom, from antiferromagnetic γ-Mn (space group I4/mmm, not its usual form) and rhombohedral Sb (space group R-3m).", "Magnetism: ferrimagnetic, with a net moment of 1.38 μB per formula unit (μ₀M = 0.341 T). Spins are opposed in all of the Mn1–Mn2 pairs at 2.60 Å and in none of the Mn1–Mn1 pairs at 2.73 Å. The moments within atomic spheres, whose radii are about 0.4 of each atom's shortest bond and so grow with it, are Mn1 −1.88, Mn2 3.15 μB.", "This is the lowest state found from 19 collinear starts. On the structure relaxed from parallel spins, rougher runs with fewer k-points give the states these energies in meV per Mn, by the share of pairs that are opposed: this order (all of Mn1–Mn2 at 2.67 Å, none of Mn2–Mn2 at 3.82 Å and all of Mn1–Mn2 at 4.90 Å), −117; all of Mn1–Mn2 at 2.67 Å, all of Mn2–Mn2 at 3.82 Å and none of Mn1–Mn2 at 4.90 Å, −87; half of Mn1–Mn2 at 2.67 Å, none of Mn2–Mn2 at 3.82 Å and half of Mn1–Mn2 at 4.90 Å, −31; parallel, 0. With each relaxed and with the full k-points, this state lies 129 meV per Mn below parallel spins. The list leaves out further states, from −26 up.", "Band gap (PBE+D3): none, so it is a metal. The density of states at the Fermi level, averaged over about 0.1 eV, is 0.77 per eV per atom. Its spin polarisation is 23%, in favour of the majority spin."]}, "run_times": {"this_calculation": ["PBE+D3 single point, 23 runs (spin-polarised): from 4 s (6 atoms, 96 k-points) to 13 s (12 atoms, 200 k-points, light settings) on 4 vCPUs (AMD EPYC), summing to 3.0 min.", "PBE+D3 single point, 2 runs (12 atoms, 250 k-points, spin-polarised, light settings): 5 s each on 16 vCPUs (AMD EPYC).", "PBE+D3 relaxation, 4 runs (6 atoms, spin-polarised): from 11 s (384 k-points, 6 steps) to 40 s (384 k-points, 10 steps) on 4 vCPUs (AMD EPYC), summing to 92 s.", "PBE+D3 single point (6 atoms, 384 k-points, spin-polarised, light settings): 67 s on 4 vCPUs (AMD EPYC).", "PBE+D3 single point with band energies (6 atoms, 968 k-points, bands at 209 k-points, spin-polarised): 12 s on 4 vCPUs (AMD EPYC).", "s-dftd3, D3 dispersion energies at several volumes (6 atoms): 1 s on 4 vCPUs (AMD EPYC).", "Together these used 26 vCPU-minutes."]}}